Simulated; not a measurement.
{"formula": "LiSr4Si4N8F", "space_group": "P4nc", "property": "surface energy and band edges", "of": {"face": "(1 0 0)", "termination": "SrSi, with N at 0.21 Å beneath it as cut"}, "method": {"name": "r²SCAN on a slab, with HSE06 for the band edges that are marked so", "program": "dft", "known_error": "In our tests on ten faces, ionisation energies were on average 0.4 eV off in HSE06 and 0.8 in r²SCAN, and up to 1.1 and 1.7 too low (MgO), and seven faces' affinities 0.3 and 0.4 eV off on average, and up to 0.9 and 1.2; the surface energy is untested."}, "notes": ["The band edges are the crystal's own, and leave out the face's states in the gap.", "The cut breaks 27.3 Sr–N (2.70 to 3.01 Å), 7.8 Si–N (1.71 to 1.72 Å) and 3.9 Sr–F (2.55 Å) bonds per nm², for the two new faces together.", "The slab is bare and stoichiometric. A learned potential (PET-OMat) chose its cut and starting positions, from which r²SCAN relaxed it, with its middle held. A reconstruction may have been missed.", "The remaining notes are on the crystal's structure and ground state.", "The gap in r²SCAN is typically 20 to 30% too narrow, by our tests."], "caution": "Some of these results are doubtful; see the notes after them.", "structure": {"cell": {"a": 9.319, "c": 5.5}, "sites": [["Li", "2a", 0, 0, -0.0009], ["Sr", "8c", 0.0561, 0.2667, 0.4102], ["Si", "8c", 0.1196, 0.7702, 0.9077], ["N", "8c", 0.0644, 0.2085, 0.9142], ["N", "8c", 0.1729, 0.675, 0.6568], ["F", "2a", 0, 0, 0.371]], "relaxed_in": "r²SCAN", "starting_structure": "a calculated one from the Materials Cloud three-dimensional crystals database, as copied in the data set Massive Atomic Diversity", "slab": {"atoms": 108, "thickness_A": 28.0, "surface_cell": {"a": 5.5, "b": 9.32, "gamma": 90.0}}}, "values": {"surface_energy_J_per_m2": 2.84, "ionisation_energy_eV": 2.95, "electron_affinity_eV": 0.21, "ionisation_energy_hse06_eV": 3.36, "electron_affinity_hse06_eV": -0.18, "gap_at_face_eV": 1.02, "empty_surface_states_below_conduction_bottom_eV": 1.73, "tensile_surface_stress_averaged_over_directions_N_per_m": 0.2, "outer_atoms_move_out_from_slab_middle_A": {"Si": -0.15, "Sr": 0.31}}, "ground_state": {"method": "r²SCAN", "program": "dft", "energy_above_hull_meV_per_atom": 0, "magnetic_order": "none"}, "notes_on_the_results": {"notes": ["Relaxing forms new N–N bonds of 1.76 Å.", "It moves N atoms by up to 1.0 Å, so the values are of a face that has rearranged, and may no longer end as it was cut.", "Another cut of this face, which the learned potential puts about as low or lower, wasn't calculated to the end or failed a check."]}, "run_times": {"this_property": ["The learned potential PET-OMat, first guess at the structure, which DFT may not use (36 atoms): 11 s on 4 vCPUs (AMD EPYC).", "The learned potential PET-OMat, screening and relaxations of candidate slabs, 4 runs: from 1.8 min (at most 128 atoms, 1 face) to 12 min (at most 200 atoms, 6 faces) on 16 vCPUs, summing to 24 min.", "r²SCAN single point, 20 runs: from 21 s (72 atoms, 8 k-points, cell with vacuum) to 10 min (180 atoms, 30 k-points, cell with vacuum) on 16 vCPUs (AMD EPYC), summing to 46 min.", "r²SCAN single point, 5 runs: from 22 s (72 atoms, 3 k-points, cell with vacuum) to 45 s (36 atoms, 36 k-points) on 4 vCPUs, summing to 2.4 min.", "r²SCAN relaxation in a fixed cell, 8 runs (cell with vacuum): from 30 s (72 atoms, 6 k-points, 7 steps) to 2.8 min (180 atoms, 4 k-points, 8 steps) on 16 vCPUs (AMD EPYC), summing to 9.2 min.", "r²SCAN single point with band energies, 4 runs (cell with vacuum): from 1.7 min (108 atoms, 8 k-points, bands at 18 k-points) to 7.3 min (180 atoms, 6 k-points, bands at 14 k-points) on 16 vCPUs (AMD EPYC), summing to 13 min.", "r²SCAN single point with band energies, 2 runs (36 atoms, bands at 1 k-point): 19 s (16 k-points) and 28 s (36 k-points) on 4 vCPUs (Intel Xeon).", "HSE06 single point, 5 runs: from 40 s (36 atoms, 36 k-points) to 3.0 min (108 atoms, 4 k-points, cell with vacuum) on 16 vCPUs (AMD EPYC), summing to 7.6 min.", "Together these used 27 vCPU-hours.", "These runs were for 7 cuts of its faces together."]}}